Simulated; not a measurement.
{"formula": "GaCrSbO6", "space_group": "P4_2nm", "property": "piezoelectric response", "method": {"name": "r²SCAN+U (U = 1 eV on Cr), from the Berry phases and stresses of strained cells, the Born charges and the vibrations at Γ, at 0 K, with those charges from Berry phases, and with the electronic permittivity in HSE06, in its magnetic order", "program": "dft", "known_error": "In our tests of r²SCAN on three crystals like wurtzite, d₃₃ was 2 to 20% from the measured one, and a soft crystal's coefficients, or those whose electrons' and atoms' parts largely cancel, can be much further off; none of those tests was on a magnet."}, "notes": ["Perturbation theory here doesn't take r²SCAN with spin, so the electronic permittivity, on which k² and g rest in part, is HSE06's. In our tests HSE06's electronic permittivity was 5% below the measured one in MnO, and 7 to 25% below PBEsol+U's in four oxides.", "The coefficients are the independent ones of one domain, in Voigt's notation, with x along a and y in the plane of a and b. e is for a held strain, and d for a free crystal. Both change sign in the inverted crystal.", "The values leave out spin–orbit coupling.", "The remaining notes are on the crystal's structure and ground state.", "r²SCAN+U can choose the wrong magnetic order, or give one to a crystal that really has none."], "caution": "Some of these results are doubtful; see the notes after them.", "structure": {"cell": {"a": 4.528, "c": 9.055}, "sites": [["Ga", "2a", 0, 0, 0], ["Cr", "2a", 0, 0, 0.3319], ["Sb", "2a", 0, 0, 0.6651], ["O", "4c", 0.1921, 0.1921, 0.1686], ["O", "4c", 0.1942, 0.1942, 0.4945], ["O", "4c", 0.2029, 0.2029, 0.8325]], "relaxed_in": "r²SCAN+U (U = 1 eV on Cr)", "starting_structure": "a calculated one from the Alexandria database"}, "values": {"largest_longitudinal_e_C_per_m2": 0.18, "largest_longitudinal_d_pC_per_N": 1.2, "largest_shear_d_pC_per_N": 2.9, "size_of_hydrostatic_d_pC_per_N": 0.2, "largest_longitudinal_g_mV_m_per_N": 6.4, "largest_thickness_coupling_k2_percent": 0.1, "largest_shear_thickness_coupling_k2_percent": 0.3, "largest_clamped_film_e31f_C_per_m2": 0.3, "largest_harvesting_figure_GPa": 0.48, "e_C_per_m2": {"e15": 0.21, "e31": 0.06, "e33": -0.05}, "d_pC_per_N": {"d15": 2.9, "d31": 0.2, "d33": -0.2}, "elastic_constants_GPa": {"C11": 303, "C12": 193, "C13": 163, "C33": 463, "C44": 72.4, "C66": 220}}, "ground_state": {"method": "r²SCAN+U", "program": "dft", "energy_above_hull_meV_per_atom": 27, "magnetic_order": "antiferromagnetic", "kind_of_order_is_decided_in_this_method": false}, "notes_on_the_results": {"notes": ["The longitudinal e is largest in size along any direction 57° from c, at +0.18 C/m². Of that, −0.04 comes from the electrons with the atoms held, and +0.22 from the atoms' shifts, to which the vibration at 240 cm⁻¹ (78% O and 18% Sb, by kinetic energy) gives +0.26.", "A plate's most nearly longitudinal thickness vibration has a coupling k² of up to 0.1%, with the plate's normal along (x, y, z) = (0.85, 0.00, 0.53). Along it, the static permittivity with the cell held is 20.9, and the stiffness against stretching is 318 GPa. A shear thickness vibration's k² is up to 0.3%, with the normal along any direction normal to c. Its motion is along (x, y, z) = (0.00, 0.00, 1.00) if the normal lies along x, with an e of 0.21 C/m² in size and a stiffness at zero field of 72.4 GPa. The static permittivity along that normal is 23.4.", "In a film that its substrate holds in the plane, the transverse coefficient e₃₁,f, which is the charge on its faces for a stretch in the plane, is up to 0.30 C/m² in size, with the film's normal along any direction 63° from c. With that normal, e₃₁,f is −0.30 C/m² for a stretch along (x, y, z) = (−0.45, 0.00, 0.89) if the normal lies between x and z, against −0.06 for one across that. Of the −0.30, +0.08 comes from the electrons with the atoms held, and −0.38 from the atoms' shifts, to which the vibration at 240 cm⁻¹ (78% O and 18% Sb, by kinetic energy) gives −0.46. The harvesting figure e₃₁,f²/ε is up to 0.48 GPa, with the normal along (x, y, z) = (0.88, 0.00, 0.47), where the film's relative permittivity is 21.5.", "In size, the largest longitudinal d is 1.2 pC/N, along any direction 56° from c. The largest voltage coefficient g of a plate with electrodes on its faces, which is d over the free crystal's permittivity, both along its normal, is 6.4 mV m/N, along any direction 53° from c. The largest shear coefficient of any cut is 2.9 pC/N in size, with the field along any direction normal to c, and the shear in a plane that contains the field. The hydrostatic coefficient, which is the polarisation that an equal pressure on all sides gives, is 0.2 pC/N in size. For a field along the polar axis, in whichever sense gives the larger result, the least of the three principal strain coefficients is −0.2 pC/N. That is no further from zero than its error of 0.8 pC/N, so its sign isn't settled.", "For comparison, the crystal was relaxed again and calculated wholly in PBEsol, with a U of 2.8 eV on Cr. Its volume there is 0.5% larger. Its gap on the k-mesh is then 0.64 eV. That gives a largest longitudinal e of 0.15 C/m² and d of 0.8 pC/N. That relaxation, and any run in PBEsol with phonons or Berry phases, count in this record's times, but not in its values.", "The remaining notes are on the crystal's structure and ground state.", "The magnetic order is undecided, since the lowest states are too close to rank with confidence.", "The gap depends on the order: in r²SCAN+U and on the same k-points, another state, with a net moment of 2.0 μB per formula unit, has a gap that is 0.29 eV narrower.", "In our tests on oxides of tetravalent or pentavalent Cr, so narrow a gap in r²SCAN with a U was typically a quarter of HSE06's. So it may be several times too narrow, though the only one that we could set against measurement was too wide."]}, "run_times": {"this_property": ["r²SCAN+U finite-difference Γ-point phonons with their ground state (36 atoms, 75 k-points, spin-polarised): 12 min on 16 vCPUs (AMD EPYC).", "r²SCAN+U single point with Berry-phase polarisation, 27 runs (36 atoms, spin-polarised): from 30 s (7×7×7 k-mesh) to 5.2 min (6×6×6 k-mesh) on 16 vCPUs, summing to 65 min.", "HSE06 single point (36 atoms, 32 k-points, spin-polarised): 5.0 min on 16 vCPUs (AMD EPYC).", "HSE06 DFPT permittivity and Born charges with their ground state (36 atoms, 32 k-points, further k-points of its own for the field's response, spin-polarised): 21 min on 32 vCPUs (Intel Xeon).", "PBEsol+U single point, 2 runs (36 atoms, 32 k-points, spin-polarised): 21 to 26 s each on 4 vCPUs (AMD EPYC).", "PBEsol+U single point, 2 runs (36 atoms, spin-polarised): 19 s (100 k-points) and 20 s (128 k-points) on 16 vCPUs (AMD EPYC).", "PBEsol+U search for the lowest filling of the orbitals (36 atoms, 9 k-points, spin-polarised, light settings): 1.7 min on 4 vCPUs (AMD EPYC).", "PBEsol+U relaxation (36 atoms, 75 k-points, spin-polarised, 6 steps): 25 s on 16 vCPUs (AMD EPYC).", "PBEsol+U single point with band energies, 2 runs (36 atoms, 100 k-points, spin-polarised): 30 s (bands at 18 k-points) and 38 s (bands at 38 k-points) on 16 vCPUs (AMD EPYC).", "PBEsol+U DFPT Γ-point phonons, permittivity and Born charges with their ground state (36 atoms, 75 k-points, further k-points of its own for the field's response, spin-polarised): 3.4 min on 16 vCPUs (AMD EPYC).", "PBEsol+U single point with Berry-phase polarisation, 5 runs (36 atoms, 7×7×7 k-mesh, spin-polarised): 27 s to 3.0 min each on 16 vCPUs, summing to 6.6 min.", "Together these used 36 vCPU-hours."]}}